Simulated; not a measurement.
{"formula": "Bi12GeO20", "space_group": "I23", "property": "the gap in a hybrid made for molecules, with unscreened exchange at long range", "method": {"name": "a long-range corrected hybrid, starting from the crystal as relaxed in r²SCAN", "program": "dft", "settings": {"hybrid": "CAM-B3LYP"}, "run_in": "CAM-B3LYP", "as_run": ["The DFT code calculated the crystal as relaxed in r²SCAN, with no atom moved, in CAM-B3LYP, which has 19% exact exchange at short range and 65% at long range, with parameters fitted to molecules."], "in_general": "CAM-B3LYP (Yanai et al., 2004) and LC-ωPBE (Vydrov and Scuseria, 2006) lack a crystal's screening. Spin–orbit coupling and zero-point motion are left out. Allowing for those, in our tests CAM-B3LYP's gaps were 1 to 3 eV too wide in semiconductors and main-group oxides, and LC-ωPBE's 4 to 5, reaching 5 and 7 with partly filled d shells. CAM-B3LYP was within about 1 eV in alkali halides and alkaline-earth fluorides. The DFT code gives the levels and the moments. Our own scripts find the band edges, taking levels between the k-mesh's points from a like hybrid of shorter range.", "caveats": ["Spin–orbit coupling, which is left out, may narrow this gap. In our tests on 266 insulators with bismuth, pooled over methods from PBE and r²SCAN to hybrids and G₀W₀, it took 0.45 eV off the gap in the median, and up to 1.7."]}, "notes": ["The DFT code calculated the crystal as relaxed in r²SCAN, with no atom moved, in CAM-B3LYP, which has 19% exact exchange at short range and 65% at long range, with parameters fitted to molecules."], "structure": {"cell": {"a": 10.191}, "sites": [["Bi", "24f", 0.0165, 0.1762, 0.6813], ["Ge", "2a", 0, 0, 0], ["O", "8c", 0.1003, 0.1003, 0.1003], ["O", "8c", 0.3049, 0.3049, 0.3049], ["O", "24f", 0.0127, 0.3663, 0.2515]], "relaxed_in": "r²SCAN", "starting_structure": "a measured one from the Crystallography Open Database"}, "values": {"band_gap_by_CAM-B3LYP_in_eV": 6.45}, "notes_on_the_results": {"notes": ["Band gap (CAM-B3LYP): 6.45 eV, indirect, from Γ to H. The least direct gap is 6.84 eV, at a point near k = (0.6, 0, 0). Spin–orbit coupling, which is left out, may narrow this gap. In our tests on 266 insulators with bismuth, pooled over methods from PBE and r²SCAN to hybrids and G₀W₀, it took 0.45 eV off the gap in the median, and up to 1.7. r²SCAN's own gap is 2.94 eV, and its least direct gap is 3.28 eV. Here k is in the reciprocal axes of the conventional cell."]}, "run_times": {"this_calculation": ["CAM-B3LYP single point (33 atoms, 3×3×3 k-mesh): 2.4 min on 16 vCPUs (AMD EPYC).", "The DFT code, double-range-separated hybrid single point with band energies (33 atoms, 3×3×3 k-mesh, bands at 4 k-points): 3.6 min on 16 vCPUs (AMD EPYC).", "Together these used 95 vCPU-minutes."]}}